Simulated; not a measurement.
{"formula": "Mg2CoIrGe2", "space_group": "Ibam", "property": "altermagnetism and spin splitting", "method": {"name": "r²SCAN", "program": "dft", "known_error": "Its classing of a given order agreed with a second analysis for all 137 antiferromagnets in our tests, so it is as sure as the calculated order and structure."}, "notes": ["The values leave out spin–orbit coupling.", "The remaining notes are on the crystal's structure and ground state.", "r²SCAN puts the magnetic metals Cr, Fe and Co too low in energy beside many of their compounds, so one that has been made can seem unstable, most of all where that element is among its competing phases.", "r²SCAN can give a metal moments that are too large, or that the real one lacks, and can choose the wrong order."], "caution": "The crystal's structure or ground state is in some doubt; see the notes after the results.", "structure": {"cell": {"a": 5.635, "b": 12.123, "c": 5.731}, "sites": [["Mg", "8j", 0.2465, 0.3425, 0], ["Co", "4a", 0, 0, 0.25], ["Ir", "4b", 0.5, 0, 0.25], ["Ge", "8j", 0.2309, 0.1152, 0]], "relaxed_in": "r²SCAN", "starting_structure": "a calculated one from the Alexandria database"}, "values": {"is_altermagnet": false, "largest_spin_moment_within_a_sphere_μB": 0.6}, "ground_state": {"method": "r²SCAN", "program": "dft", "energy_above_hull_meV_per_atom": 46, "magnetic_order": "antiferromagnetic", "kind_of_order_is_decided_in_this_method": false}, "notes_on_the_results": {"notes": ["In the calculated order, spins are parallel out to 2.87 Å, and opposed in all of the Co–Co pairs at 5.63 Å and in none at 5.73 Å. The real crystal's pattern can be another.", "It isn't an altermagnet, since a translation takes one spin's atoms to the other's, which makes the two spins' bands the same at every k-point. None of the orders that were searched is one.", "The remaining notes are on the crystal's structure and ground state.", "The magnetic order is undecided, since the lowest states are too close to rank with confidence."]}}